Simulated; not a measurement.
{"formula": "Fr2Pu3O8(TeO3)2", "space_group": "P-1", "property": "orbital make-up of the electronic states", "method": {"name": "r²SCAN+U (U = 1 eV on Pu), with Löwdin's projections of the states", "program": "dft", "known_error": "We haven't tested it with a U on an f shell, and without a U another choice of orbitals often changes a share by 10 to 60% of itself, and typically moves a centre by 0.1 eV, or by 0.3 for an early metal's d and 0.7 for a metal's p."}, "notes": ["The DFT code projects the states on free atoms' orbitals, made orthogonal by Löwdin's method, and our own script averages over energy, so counts and shares are approximate.", "A shell's centre is the mean energy of the middle 80% of its filled states, over all its element's atoms, and its marks are the means around their 10% and 90% points. Its count includes its share of the bonds, so a formally empty shell has one too.", "What a shell has below the lowest energy that is counted, as in the 2s bands of N, O and F, is left out, so its count can be short.", "Energies are from the valence-band top, and states are counted down to −12 eV, or −17 for Te 5s. A shell may have gaps between its marks, so its centre is a mean and needn't be a level. Weight in a distant band can pull a mark far out, and the centre too.", "The U lowers the filled states of the shell that it acts on and raises the empty ones, so these figures depend on its size.", "In reality the 5f states of Pu are much changed by spin–orbit coupling and by correlation, which are left out, so their figures are only a rough guide.", "The shares of the highest filled and the lowest empty state are means over any states that are degenerate with them. Those within 0.3 eV can differ, since a flatter band nearby can outweigh that state.", "The rest of the states lies in shells that aren't named, such as most elements' outer s, or in no orbital, as between the atoms. Most metals' empty p shells aren't projected on, so their neighbours' counts and shares take in part of that weight.", "The d shell of Pu is wide enough to take in part of the neighbours' states, so its weight in the filled states can be too high.", "These states are calculated without spin–orbit coupling, which would split Te 5p.", "The remaining notes are on the crystal's structure and ground state.", "Nearly all the compounds of Fr from which the hull is built are copies of like elements' compounds, so a missing competing phase is likelier than usual.", "With spin–orbit coupling a gap in r²SCAN+U is usually too narrow, so it needn't be nearer the real one than the gap without.", "r²SCAN+U can choose the wrong magnetic order, or give one to a crystal that really has none."], "caution": "The crystal's structure or ground state is in some doubt; see the notes after the results.", "values": {"filled_shells": {"Pu 6d": {"electrons_per_atom": 1.6, "centre_eV": -3.69, "lower_mark_eV": -5.4, "upper_mark_eV": -2.2}, "Pu 5f": {"electrons_per_atom": 4.8, "centre_eV": -2.03, "lower_mark_eV": -3.3, "upper_mark_eV": -0.5}, "Te 5s": {"electrons_per_atom": 1.3, "centre_eV": -8.29, "lower_mark_eV": -9.7, "upper_mark_eV": -1.5}, "Te 5p": {"electrons_per_atom": 1.9, "centre_eV": -4.1, "lower_mark_eV": -5.5, "upper_mark_eV": -1.4}, "O 2p": {"electrons_per_atom": 4.6, "centre_eV": -2.65, "lower_mark_eV": -4.7, "upper_mark_eV": -0.8}}, "shares_within_0.3_eV_of_the_valence_band_top_percent": {"O 2p": 54, "Pu 5f": 40, "Te 5p": 1, "Te 5s": 1, "Pu 6d": 1, "the rest": 4}, "shares_within_0.3_eV_of_the_conduction_band_bottom_percent": {"Pu 5f": 88, "O 2p": 9, "Pu 6d": 1, "Te 5p": 1, "the rest": 2}, "shares_of_the_highest_filled_state_percent": {"O 2p": 54, "Pu 5f": 40, "Te 5p": 1, "the rest": 4}, "shares_of_the_lowest_empty_state_percent": {"Pu 5f": 89, "O 2p": 7, "Pu 6d": 1, "Te 5p": 1, "the rest": 2}, "other_spins_edge_below_the_valence_band_top_eV": 0.29, "other_spins_edge_above_the_conduction_band_bottom_eV": 0.38, "top_and_bottom_have_opposite_spins": false}, "structure": {"cell": {"a": 6.944, "b": 7.773, "c": 8.726, "alpha": 111.08, "beta": 99.03, "gamma": 99.74}, "sites": [["Fr", "2i", 0.2945, 0.6569, 0.2045], ["Pu", "1a", 0, 0, 0], ["Pu", "2i", 0.4003, 0.8132, 0.7818], ["Te", "2i", 0.1361, 0.3144, 0.4553], ["O", "2i", 0.0273, 0.7472, 0.7603], ["O", "2i", 0.0508, 0.1659, 0.9058], ["O", "2i", 0.2099, 0.5766, 0.5121], ["O", "2i", 0.3178, 0.9844, 0.0295], ["O", "2i", 0.3539, 0.2444, 0.3733], ["O", "2i", 0.363, -0.0147, 0.6998], ["O", "2i", 0.4256, 0.63, 0.8547]], "relaxed_in": "r²SCAN+U (U = 1 eV on Pu)", "starting_structure": "a guess, made by putting other elements into another crystal's structure, with its cell estimated from like compounds, by learned potentials and a fit to DFT's volumes"}, "ground_state": {"method": "r²SCAN+U", "program": "dft", "energy_above_hull_meV_per_atom": 66, "magnetic_order": "ferromagnetic", "kind_of_order_is_decided_in_this_method": false}, "notes_on_the_results": {"notes": ["The remaining notes are on the crystal's structure and ground state.", "The ground state's moments on plutonium are the spins alone, without the orbital moments that spin–orbit coupling brings. The real moments on plutonium, and their order, may be quite different, or they may vanish.", "The magnetic order is undecided, since the lowest states are too close to rank with confidence.", "The electrons with a U may settle in several states, and this is the lowest that a search found in this cell."]}, "run_times": {"this_property": ["r²SCAN+U single point with density of states (21 atoms, 4×4×4 k-mesh, 504-point k-mesh for the density of states, spin-polarised): 13 min on 16 vCPUs (Intel Xeon)."]}}